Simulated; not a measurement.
{"formula": "Be5Te3Se2", "space_group": "I-4m2", "property": "point defect", "of": {"defect": "Se vacancy"}, "method": {"name": "DD-RSH-CAM supercell at one k-point, with the atoms held where r²SCAN left them after a search in PBEsol, and corrected for its size", "program": "VASP 6.6.1, with our DFT code for the band gap and the permittivities, and pydefect 0.10.1 for the correction", "known_error": "Seven anion vacancies' levels were 0.2 eV from measured ones on average."}, "notes": ["Charges from +2 to 0 were calculated, in a supercell of 90 atoms whose images lie 11.6 Å apart. There, at one mean-value k-point, away from Γ, VASP relaxed seven defect structures with PBEsol, and then, with r²SCAN, the best at each charge that the defect held. A relaxation stops, often at its first step in the second functional, once it is predicted to gain under 4 meV more in the first or 8 meV in the second, and that gain is counted. One that runs out of steps may have up to 50 meV left. The size correction (after Kumagai and Oba) uses a static permittivity of 8.0 to 8.2 by axis.", "The remaining notes are on the crystal's structure and ground state.", "The gap in r²SCAN is typically 20 to 30% too narrow, by our tests.", "With spin–orbit coupling a gap in r²SCAN is usually too narrow, so it needn't be nearer the real one than the gap without."], "caution": "Some of these results are doubtful; see the notes after them.", "values": {"host_band_gap_eV": 2.96, "stable_charges": null, "transition_levels": [{"charges": "+2/+1", "above_valence_band_eV": 1.57, "below_conduction_band_eV": 1.38}, {"charges": "+1/0", "above_valence_band_eV": 1.74, "below_conduction_band_eV": 1.22}]}, "structure": {"cell": {"a": 3.871, "c": 27.197}, "sites": [["Be", "2a", 0, 0, 0], ["Be", "4e", 0, 0, 0.1968], ["Be", "4e", 0, 0, 0.4098], ["Te", "2c", 0, 0.5, 0.25], ["Te", "4f", 0, 0.5, 0.6437], ["Se", "4f", 0, 0.5, 0.0451]], "relaxed_in": "r²SCAN", "starting_structure": "a calculated one, made by putting other elements into a structure from the Materials Project or the Crystallography Open Database and relaxing it with the learned potential PET-OMat"}, "ground_state": {"method": "r²SCAN", "program": "our DFT code", "energy_above_hull_meV_per_atom": 34, "magnetic_order": "none"}, "notes_on_the_results": {"notes": ["VASP then ran DD-RSH-CAM on three of the defect's structures and on the perfect cell, with the atoms held. Those are the states that were stable in r²SCAN or might become so, and the hybrid hasn't tested any other charge. The valence-band top is the perfect cell's highest level, moved by r²SCAN's step from its k-point to the true top, and the gap of 3.0 eV is DD-RSH-CAM's by our DFT code. These values leave out spin–orbit coupling, which narrows the ground state's gap by 0.27 eV. DD-RSH-CAM's share of exact exchange falls from 100% at short range to 16% at long range, which is the inverse of the crystal's electronic permittivity, and is half way between at 0.4 Å.", "The study in r²SCAN has these doubts. A separate search, for the crystal's doping limits, found this defect lower, with a formation energy at the valence-band top of 8.38 eV at a charge of −2. So which charges are stable isn't settled, nor is any level or energy that this undercuts. With the Fermi level at the conduction-band bottom, Te on Se's site and a distant vacancy of Te together cost 0.5 eV less, so there this vacancy may turn into such a pair. The hybrid ran only on its structures, so a level beside a charge of −2 isn't settled here either.", "As the Fermi level rises through the gap, the defect's charge seems to go from +2 to +1, then 0. (+2/+1) lies 1.57 eV above the valence-band top and 1.38 eV below the conduction-band bottom. (+1/0) lies 1.74 eV above the valence-band top and 1.22 eV below the conduction-band bottom. No negative state was found to be stable in the gap.", "Counting from the valence-band top, the study from r²SCAN's energies, in HSE06's gap of 2.7 eV, has (+2/+1) at 1.28 eV; (+1/0) at 1.46 eV. That puts (+2/+1) 1.37 eV and (+1/0) 1.20 eV below HSE06's conduction-band bottom.", "At a charge of +2, its 4 nearest Be (at first 2.29 Å away) move about 0.6 Å outwards. At a charge of +1, with one unpaired electron and 66% of the atoms' spin on four Be, its 4 nearest Be (at first 2.29 Å away) move about 0.35 Å outwards. At a charge of 0, its 4 nearest Be (at first 2.29 Å away) move about 0.05 Å inwards.", "No run was made at a negative charge, since the search stops where PBEsol shows no level of the defect's own for more electrons, so such a state isn't ruled out.", "The charge +1 is stable by only 0.08 eV, which is within this method's error, so it may not be stable at all."]}, "run_times": {"this_property": ["Our DFT code, r²SCAN DFPT permittivity and Born charges with their ground state (10 atoms, 81 k-points, further k-points of its own for the field's response): 16 s on 16 vCPUs (AMD EPYC).", "Our DFT code, RPA@r²SCAN dielectric matrix at one q-point with its ground state (10 atoms, 9 k-points, 850 empty bands, 150 eV screening cutoff): 33 s on 16 vCPUs (AMD EPYC).", "Our DFT code, DD-RSH-CAM single point (10 atoms, 49 k-points): 44 s on 16 vCPUs (AMD EPYC).", "Our DFT code, DD-RSH-CAM's screened stand-in single point with band energies (10 atoms, 49 k-points, bands at 3 k-points): 72 s on 16 vCPUs (AMD EPYC).", "Our DFT code, r²SCAN single point (10 atoms, 49 k-points): 9 s on 4 vCPUs (AMD EPYC).", "Our DFT code, HSE06 single point with band energies (10 atoms, 49 k-points, bands at 3 k-points): 67 s on 16 vCPUs (AMD EPYC).", "Our DFT code, r²SCAN single point with band energies (10 atoms, 144 k-points, bands at 4 k-points): 11 s on 4 vCPUs (AMD EPYC).", "Our DFT code, r²SCAN DFPT Γ-point phonons, permittivity and Born charges with their ground state (10 atoms, 81 k-points, further k-points of its own for the field's response): 34 s on 16 vCPUs (AMD EPYC).", "pydefect, finite-size charge corrections, 8 runs: 2 to 3 s each on 4 vCPUs (AMD EPYC), summing to 17 s.", "Its runs, timed or not, include those on the perfect crystal, and the semilocal search for the defect's structures."]}}